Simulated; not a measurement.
{"formula": "LiYCdCl6", "space_group": "P-31c", "property": "refractive index and optical absorption", "method": {"name": "r²SCAN+rVV10 by independent particles, moved to HSE06's gap, without excitons, local fields, phonons or spin–orbit coupling", "program": "dft", "known_error": "In our tests on 54 crystals with direct gaps over 1.2 eV, it missed the refractive index measured below the gap by 3% on average, while Abbe numbers were about a quarter too high, and absorption near the edge was often only half the measured."}, "notes": ["The onsets rest on HSE06's gap, which is too narrow in such halides, and leave out excitons, which lower a real edge and so take back part of that error. In our tests on five, that gap lay from 1.5 eV under the measured edge of absorption to 0.3 above it.", "The remaining notes are on the crystal's structure and ground state.", "The gap of a halide in r²SCAN+rVV10 is typically 25 to 35% too narrow, by our tests."], "values": {"refractive_index_at_long_wavelengths": 1.8, "electronic_permittivity": 3.23, "refractive_index_at_589_nm": 1.83, "refractive_index_at_589_nm_by_polarisation": {"across c": 1.83, "along c": 1.81}, "birefringence_at_long_wavelengths": 0.02, "birefringence_at_589_nm": 0.021, "abbe_number": 38, "onset_of_direct_absorption_at_1_per_μm_eV": 5.82, "onset_above_band_gap_eV": 0.15, "onset_of_direct_absorption_at_10_per_μm_eV": 6.01, "direct_absorption_at_589_nm_per_μm": 0, "efficiency_of_an_ideal_solar_cell_0.5_μm_thick_by_direct_absorption_percent": 0.0}, "structure": {"cell": {"a": 6.561, "c": 11.666}, "sites": [["Li", "2b", 0, 0, 0], ["Y", "2c", "1/3", "2/3", 0.25], ["Cd", "2d", "2/3", "1/3", 0.25], ["Cl", "12i", -0.001, 0.3343, 0.1233]], "relaxed_in": "r²SCAN+rVV10", "starting_structure": "a calculated one from the Alexandria database"}, "ground_state": {"method": "r²SCAN+rVV10", "program": "dft", "energy_above_hull_meV_per_atom": 28, "magnetic_order": "none"}, "notes_on_the_results": {"notes": ["Every transition is moved up by 0.82 eV, which makes the least direct gap 5.67 eV, as in HSE06. That is also its band gap.", "The transition across r²SCAN+rVV10's least direct gap, at Γ, is weak: its Kane energy 2|p|²/m is 0.93 eV, as a mean over polarisations (0.00 across c and 2.8 along c). The first transition at that point whose mean Kane energy is 1 eV or more lies 0.26 eV higher.", "Some polarisation reaches 1 per μm at 5.69 eV, and at 5.88 eV all of them do, a spread of 0.19 eV. By axis, it is first reached at 5.88 eV across c and 5.69 eV along c.", "Up to 13 eV, the mean ε₂, smoothed by 0.1 eV, has peaks of 3.9 at 7.0 eV and 6.1 at 9.6 eV."]}, "run_times": {"this_property": ["HSE06 single point with band energies (18 atoms, 18 k-points, bands at 3 k-points): 30 s on 16 vCPUs (Intel Xeon).", "r²SCAN+rVV10 single point with independent-particle optics (18 atoms, 48 k-points, 166 bands, k·p interpolation between the k-points): 60 s on 4 vCPUs (Intel Xeon).", "r²SCAN+rVV10 single point with independent-particle optics (18 atoms, 48 k-points, 1 k-point for the optics, 56 empty bands): 44 s on 4 vCPUs (Intel Xeon).", "Together these used 15 vCPU-minutes."]}}